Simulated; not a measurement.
{"formula": "La4MgMo2O12", "space_group": "P-1", "property": "band gap", "method": {"name": "HSE06, without phonons or spin–orbit coupling", "program": "dft", "known_error": "In our one test on a magnet of a 4d or 5d metal HSE06's gap was about 2 eV wider than the measured one, and in 44 magnetic insulators of 3d metals it missed by 0.7 eV on average."}, "notes": ["Those differ slightly, which adds to the error of any difference between the runs, and can by itself fail a check.", "Whether the gap is direct is judged in the zone of the magnetic cell, which is twice as large as the crystal's primitive cell and folds its bands.", "An atomic sphere holds only a third to three quarters of a 4d or 5d ion's spin.", "The remaining notes are on the crystal's structure and ground state.", "The gap in r²SCAN+U may be too narrow, but a U on Mo or W can also open a gap in a crystal that is really a metal.", "r²SCAN+U can choose the wrong magnetic order, or give one to a crystal that really has none.", "A U can give moments to a compound with one d electron that really has none, as it does the metal SrVO₃, and VO₂, whose ions really pair."], "caution": "Some of these results are doubtful; see the notes after them.", "values": {"band_gap_eV": 1.93, "gap_type": "indirect", "least_direct_gap_eV": 1.97, "sizes_of_the_largest_moments_within_atomic_spheres_μB": {"Mo": 0.48}}, "structure": {"cell": {"a": 5.608, "b": 5.841, "c": 7.922, "alpha": 91.18, "beta": 91.96, "gamma": 90.88}, "sites": [["La", "2i", 0.0351, 0.5611, 0.2553], ["La", "2i", 0.4932, 0.0668, 0.263], ["Mg", "1a", 0, 0, 0], ["Mo", "1b", 0, 0, 0.5], ["Mo", "1e", 0.5, 0.5, 0], ["O", "2i", 0.0932, 0.0316, 0.7499], ["O", "2i", 0.1627, 0.277, 0.455], ["O", "2i", 0.215, 0.297, 0.0561], ["O", "2i", 0.294, 0.8288, 0.4511], ["O", "2i", 0.3021, 0.7843, 0.0582], ["O", "2i", 0.3904, 0.5226, 0.7755]], "relaxed_in": "r²SCAN+U (U = 2.7 eV on Mo)", "starting_structure": "a calculated one from the Materials Project"}, "ground_state": {"method": "r²SCAN+U", "program": "dft", "energy_above_hull_meV_per_atom": 46, "band_gap_eV": 1.52, "magnetic_order": "antiferromagnetic"}, "notes_on_the_results": {"notes": ["HSE06 can hold up moments and open a false gap in a compound of a 4d or 5d metal that is really a metal, as many ruthenates and molybdates are."]}, "run_times": {"this_property": ["HSE06 single point with band energies (38 atoms, 16 k-points, bands at 2 k-points, spin-polarised): 82 s on 32 vCPUs (AMD EPYC).", "PBEsol+U single point (38 atoms, 8 k-points, spin-polarised): 38 s on 4 vCPUs (Intel Xeon Platinum 8175M).", "PBEsol+U single point (38 atoms, 8 k-points, spin-polarised): 3 s on one H100 GPU.", "PBEsol+U search for the lowest filling of the orbitals (38 atoms, 8 k-points, spin-polarised, light settings): 8.1 min on 4 vCPUs (Intel Xeon Platinum 8375C).", "HSE06 single point with band energies (38 atoms, 16 k-points, bands at 2 k-points, spin-polarised): 20 min on 32 vCPUs (Intel Xeon).", "Together these used 12 vCPU-hours and 3 s of an H100."]}}